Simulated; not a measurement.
{"step": "Ti(CH3NCH2)(N(CH3)2)3* → Ti(N(CH3)2)3* + CH3NCH2*", "face": "Al₃Ti(110)", "about": "Part of a network of reactions for the thermal atomic layer deposition of Al3Ti on itself. The slab was cut from the crystal at rev-vdW-DF2's lattice (a = 3.833, c = 8.610 Å), and is 8.1 Å thick, with its lowest 57% of atoms held and Al outermost. In rev-vdW-DF2 it had the lowest surface energy of 23 endings of 9 low-index faces that aren't polar, each in its smallest cell, at chemical potentials midway between those of the film's equilibria with its two neighbouring solids. In rev-vdW-DF2's tests of this slab with Cl, CO and an adatom, a finer k-mesh than the energies' moved an energy of adsorption by up to 0.03 eV (1.9%), a wider cell (where the site was the same) by 0.007 eV (0.5%), and more held layers by 0.07 eV (4.5%), where the percentages are of those energies' mean size.", "method": "Plane-wave PAW DFT in our DFT code. rev-vdW-DF2 made the structures and vibrations, from starts that learned potentials proposed, and r²SCAN+rVV10, optB88-vdW and RPBE are single points on those structures. optB88-vdW is close kin to rev-vdW-DF2, so their agreement shows little, and RPBE has no dispersion, so it binds large fragments too weakly. A star marks what is adsorbed. Each fragment is alone in its cell on a clean face, where a film that grows is crowded and rough. Energies are electronic, with no zero-point energy unless they say so. The slab is Al88Ti24, with its lowest 64 atoms held, in a cell of 1.87 nm² by 27.5 Å, with a dipole correction. Its k-mesh is 2×2 shifted for structures and 2×2 shifted for energies, which are extrapolated from a Gaussian smearing of 0.2 eV. Each energy had a search for lower electronic states. rev-vdW-DF2's also tested for a magnet, and the other methods have spin only where it found one. Wavenumbers are with the slab held still, so by the reduced mass the stretch of a bond to one of its atoms is too low, by up to about half where that atom is much the lighter. Reactants and products are each at their lowest found, and apart, from runs that aren't among those timed here. Atoms count as bonded within 1.22 times the sum of their covalent radii plus 0.1 Å, and hollows of different stacking aren't told apart.", "search": "The learned potential PET-MAD began 18 scans and 40 guesses with the bonds half made, and refined the lowest, which it also tried at 24 other places. Another learned potential climbed from 32 copies of the lowest tops. DFT tried 3 of the lowest paths, and a lower one may exist. Moves between sites and conformers are taken to be faster than the step. One calculator jumped between all these structures, which is the likely cause of any warning on its trajectory's energy.", "known_errors": ["Against 15 barriers of small molecules on Ru, Rh, Ir and NiAl, derived from measurements (three are those of functionals that match molecular beams, one of them RPBE), the mean absolute error was 0.41 eV (46% of the mean size) in rev-vdW-DF2, 0.50 (55%) in r²SCAN+rVV10, 0.35 (39%) in optB88-vdW and 0.16 (18%) in RPBE. On average rev-vdW-DF2 put the 7 from the gas 0.56 eV (77%) too low, the 5 splittings on the surface 0.29 eV (31%) too low and the 3 recombinations 0.28 eV (22%) too high. In rev-vdW-DF2, 29 differences between them of over 0.2 eV (0.87 on average) were 58% off, and 86% had the right sign. So rev-vdW-DF2 missed our pass mark (0.2 eV and 25%, with differences under 50% off and 85% right in sign). RPBE met it. Trends between faces are barely tested. No measured case had a halogen, a precursor or a large ligand, or was on Mo or a silicide.", "In all 26 whole reactions that were checked against tabulated enthalpies (of metal halides, carbonyls and RuO₄), all four methods put the way from the gaseous precursor to the film too far uphill, by a mean 1.6 to 1.9 eV a molecule (47% to 57% of the mean size). Their spread doesn't show this error, and how it's shared among the steps is unknown.", "A random 162 steps were searched again on PET-MAD alone, about three times as hard and from another seed. In rev-vdW-DF2 its top was over 0.1 eV lower (about 14% of a typical barrier) in 24, and that much higher in 11. Only 10 of the lower ones were converged saddles that lead to the products, and those were at most 0.5 eV lower.", "As a test of the program alone, VASP made r²SCAN+rVV10 single points on the same structures for 1099 steps of smaller fragments without spin. Its barriers differed from our DFT code's by a mean 0.004 eV (0.6% of their mean size), and by at most 0.03."], "outcome": "The top is a saddle that was converged on DFT's forces, with a negative curvature along its mode. DFT relaxations from its two sides gave the structures before and after it. Those could stop at 0.05 eV/Å, so either may be a shelf and no true minimum.", "top_above_the_reactants_eV": {"rev-vdW-DF2": 0.6, "r²SCAN+rVV10": 0.62, "optB88-vdW": 0.63, "RPBE": 0.83, "range": "0.23 eV, 34% of their mean size (0.03 eV without RPBE)"}, "reaction_energy_eV": {"rev-vdW-DF2": -0.63, "r²SCAN+rVV10": -0.64, "optB88-vdW": -0.6, "RPBE": -0.47, "range": "0.17 eV, 29% of their mean size (0.04 eV without RPBE)", "signs": "agree"}, "rates": {"about": "By transition-state theory, at kT/h over the highest in free energy of the top and the two sides, with no tunnelling, diffusion or count of equivalent paths. Where two fragments meet, a constant is per site, and is to be multiplied by both coverages. The adsorbate's atoms vibrate harmonically on a rigid slab, with imaginary modes and those under 50 cm⁻¹ raised to that, which understates the entropy of what is loosely bound.", "°C": [200, 300, 400], "forward": {"rev-vdW-DF2_zero_point_change_to_the_top_eV": -0.02, "rev-vdW-DF2_prefactor_over_the_top_at_300_°C_per_s": "1.4e+12", "log10_rate_constant_per_s": {"rev-vdW-DF2": [5.9, 7.0, 7.8], "r²SCAN+rVV10": [5.7, 6.9, 7.7], "optB88-vdW": [5.6, 6.8, 7.6], "RPBE": [3.5, 5.0, 6.1], "range": [2.4, 2.0, 1.7], "range_without_RPBE": [0.3, 0.2, 0.2]}}, "backward": {"rev-vdW-DF2_zero_point_change_to_the_top_eV": 0.0, "rev-vdW-DF2_prefactor_over_the_top_at_300_°C_per_s": "1.4e+12", "log10_rate_constant_per_s": {"rev-vdW-DF2": [-1.1, 1.2, 2.8], "r²SCAN+rVV10": [-1.3, 1.1, 2.7], "optB88-vdW": [-1.0, 1.3, 2.9], "RPBE": [-1.7, 0.7, 2.4], "range": [0.7, 0.6, 0.5], "range_without_RPBE": [0.3, 0.2, 0.2]}}}, "in_rev-vdW-DF2": {"apart": {"Ti(CH3NCH2)(N(CH3)2)3*": "Ti to 2 Al; C to 1 Al; N to 1 Al (×2)", "Ti(N(CH3)2)3*": "Ti to 4 Al and 1 Ti; N to 1 Al (×2)", "CH3NCH2*": "C to 1 Al; N to 1 Al and 1 Ti"}, "along_the_path": {"before": {"eV_against_the_top_on_the_structures_mesh": -0.53, "parting_Ti1–N5_Å": 2.16, "bonded": "Ti to 2 Al; C to 1 Al; N to 1 Al (×3)"}, "top": {"eV_against_the_top_on_the_structures_mesh": 0.0, "parting_Ti1–N5_Å": 3.05, "bonded": "Ti to 2 Al and 1 Ti; C to 1 Al; N to 1 Al (×3)"}, "after": {"eV_against_the_top_on_the_structures_mesh": -0.02, "parting_Ti1–N5_Å": 3.49, "bonded": "Ti to 2 Al and 1 Ti; C to 1 Al; N to 1 Al (×3)"}}, "at_the_top": {"bonds_to_the_slab_Å": {"Ti1–Al(s)": [2.85, 2.9], "Ti1–Ti(s)": [3.18], "C2–Al(s)": [2.06], "N5–Al(s)": [1.87], "N14–Al(s)": [2.09], "N32–Al(s)": [1.98]}, "own_bonds_Å": {"C2–N5": 1.46, "N5–C6": 1.45, "Ti1–N14": 2.05, "C10–N14": 1.47, "Ti1–C15": 2.52, "N14–C15": 1.47, "Ti1–N23": 1.93, "C19–N23": 1.45, "N23–C24": 1.45, "Ti1–N32": 2.16, "C28–N32": 1.47, "N32–C33": 1.47}, "bader_charge_e": -1.81, "bader_charges_e": {"Ti1": 1.52, "C2": -0.3, "N5": -1.37, "C6": 0.33, "C10": 0.32, "N14": -1.31, "C15": 0.21, "C19": 0.32, "N23": -1.08, "C24": 0.34, "C28": 0.3, "N32": -1.34, "C33": 0.31}, "work_function_eV": {"clean": 4.31, "with_it": 3.49}, "d_band_centre_of_the_bonded_atoms_when_clean_eV": 1.23, "largest_move_of_a_slab_atom_Å": 0.21, "wavenumbers_cm-1": "35i 61 67 77 103 112 131 142 148 157 164 174 192 196 205 220 222 228 239 246 252 261 271 286 296 318 322 330 358 369 376 386 419 444 492 511 540 558 629 882 902 912 916 1022 1034 1040 1048 1065 1065 1067 1071 1092 1095 1098 1103 1112 1120 1126 1131 1177 1199 1200 1223 1376 1378 1379 1384 1392 1400 1405 1407 1410 1413 1416 1419 1423 1427 1430 1439 1442 1443 1449 1459 1460 1525 2703 2775 2841 2854 2859 2862 2863 2883 2884 2888 2893 2900 2930 2934 2943 2943 2953 2957 2970 2977 3007 3017 3045", "structure_Å": "Ti1 0.00 0.00 1.95; C2 1.90 2.91 1.85; H3 2.62 3.75 1.70; H4 1.37 3.13 2.79; N5 2.58 1.63 1.90; C6 3.55 1.54 2.98; H7 4.08 0.56 2.96; H8 4.32 2.33 2.90; H9 3.05 1.65 3.96; C10 0.26 -3.16 2.94; H11 -0.60 -3.69 2.52; H12 1.11 -3.86 2.91; H13 0.05 -2.91 4.00; N14 0.59 -1.95 2.16; C15 1.94 -1.49 2.55; H16 2.74 -2.01 1.98; H17 2.11 -1.64 3.63; H18 2.09 -0.40 2.33; C19 -0.04 0.44 4.67; H20 -0.97 0.42 5.28; H21 0.77 0.86 5.30; H22 0.23 -0.61 4.46; N23 -0.22 1.20 3.45; C24 -0.72 2.53 3.72; H25 -0.01 3.12 4.33; H26 -0.91 3.08 2.79; H27 -1.67 2.48 4.30; C28 -2.92 0.51 2.69; H29 -2.67 1.51 2.30; H30 -2.79 0.52 3.78; H31 -3.99 0.32 2.48; N32 -2.09 -0.53 2.07; C33 -2.55 -1.82 2.61; H34 -2.16 -2.66 2.02; H35 -2.26 -1.94 3.67; H36 -3.65 -1.88 2.54; Ti(s) 0.38 0.29 -1.19; Al(s) -2.08 -0.53 0.08; Al(s) 0.25 -2.24 0.12; Al(s) 0.67 2.90 0.20; Al(s) 2.82 1.05 0.14"}}, "notes": ["Whatever has over nine atoms other than H is in a wider cell than the rest. Each energy is taken against its own cell's clean slab."], "run_times": ["a search for a fragment's poses with the learned potential PET-MAD (148 atoms): 1,389 s on 16 vCPUs (AMD EPYC).", "a search for a step's saddles with the learned potential PET-MAD (148 atoms): 2,863 s on 16 vCPUs (Intel Xeon).", "rev-vdW-DF2 search for a saddle and its ends in our DFT code, with the learned potential PET-MAD choosing the steps, 2 runs (148 atoms): 1,428 to 4,913 s each on 16 vCPUs (AMD EPYC, Intel Xeon).", "rev-vdW-DF2 relaxation of a slab in our DFT code (112 atoms): 39 s on 16 vCPUs (AMD EPYC).", "rev-vdW-DF2 single point on a slab in our DFT code, with a search for lower electronic states, 3 runs (112 to 148 atoms): 21 to 212 s each on 16 vCPUs (AMD EPYC).", "r²SCAN+rVV10 single point on a slab in our DFT code, with a search for lower electronic states, 2 runs (112 to 148 atoms): 117 to 121 s each on 16 vCPUs (AMD EPYC).", "optB88-vdW single point on a slab in our DFT code, with a search for lower electronic states, 2 runs (112 to 148 atoms): 41 to 49 s each on 16 vCPUs (AMD EPYC).", "RPBE single point on a slab in our DFT code, with a search for lower electronic states, 2 runs (112 to 148 atoms): 27 to 33 s each on 16 vCPUs (AMD EPYC).", "searches for saddles and their ends with a learned potential, and not DFT (148 atoms): 22 s on one shared H100.", "rev-vdW-DF2 force constants of an adsorbate by finite differences in our DFT code, 6 runs (148 atoms): 775 to 2,655 s each on 16 vCPUs (AMD EPYC, Intel Xeon)."]}